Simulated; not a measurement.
{"formula": "GeSi3O8", "space_group": "P3_221", "property": "point defect", "of": {"defect": "O vacancy", "site": ["O", "6c", 0.2095, 0.6407, 0.7957]}, "method": {"name": "r²SCAN supercell at one k-point, searched from several starting structures in PBEsol, corrected for its size, and set against HSE06's band edges", "program": "VASP 6.6.1, with our DFT code for the band edges and the permittivity, and pydefect 0.10.1 for the correction", "known_error": "Seven anion vacancies' levels were 0.6 eV from measured ones on average; formation energies were 0.5 eV off for Schottky and Frenkel pairs, nearly all in halides, and a like calculation of neutral oxygen vacancies was 0.8 eV off."}, "notes": ["The remaining notes are on the crystal's structure and ground state.", "The gap in r²SCAN is typically 20 to 30% too narrow, by our tests."], "caution": "Some of these results are doubtful; see the notes after them.", "structure": {"cell": {"a": 9.877, "c": 5.465}, "sites": [["Ge", "3a", 0.2359, 0, "2/3"], ["Si", "3a", 0.7296, 0, "2/3"], ["Si", "6c", 0.232, 0.5026, 0.6811], ["O", "6c", 0.0582, 0.8527, 0.5585], ["O", "6c", 0.0658, 0.3701, 0.5717], ["O", "6c", 0.1408, 0.7072, 0.2306], ["O", "6c", 0.2095, 0.6407, 0.7957]], "relaxed_in": "r²SCAN", "starting_structure": "an ordered model of a disordered alloy, made by putting other elements into a structure from the Materials Project or the Crystallography Open Database and relaxing it with the learned potential PET-OMat"}, "values": {"host_band_gap_eV": 6.97, "stable_charges": [2, 0], "further_charges_may_be_stable": true, "transition_levels": [{"charges": "+2/0", "above_valence_band_eV": 2.88, "below_conduction_band_eV": 4.09}], "formation_energy_with_fermi_level_at_valence_band_top_eV": {"+2": -2.88, "+1": 0.97, "0": 2.89}, "formation_energy_with_fermi_level_in_mid_gap_eV": 2.89, "growth_for_these_energies": {"favours_the_defect": "most", "chemical_potentials_from_elements_at_0_K_eV": {"O": -2.73}, "in_equilibrium_with": ["the phases into which the crystal would decompose, in its place", "elemental Ge", "solid SiO₂ from the Materials Project"]}, "opposite_growth": {"chemical_potentials_from_elements_at_0_K_eV": {"O": -1.1}, "in_equilibrium_with": ["the phases into which the crystal would decompose, in its place", "O₂ gas at 1000 K and 1 bar"], "adds_to_formation_energy_eV": 1.63}}, "ground_state": {"method": "r²SCAN", "program": "our DFT code", "energy_above_hull_meV_per_atom": 22, "magnetic_order": "none"}, "notes_on_the_results": {"notes": ["Charges from +2 to 0 were calculated, in a supercell of 72 atoms whose images lie 9.9 Å apart. There, at one mean-value k-point, away from Γ, VASP relaxed ten defect structures with PBEsol, and then, with r²SCAN, the best at each charge that the defect held. A relaxation stops, often at its first step in the second functional, once it is predicted to gain under 4 meV more in the first or 8 meV in the second, and that gain is counted. One that runs out of steps may have up to 50 meV left. The size correction (after Kumagai and Oba) uses a static permittivity of 4.7 to 5.0 by axis. Of three sites it is on the one that is lowest at a charge of +2, by 0.12 and 0.66 eV in PBEsol. Its other charges were started only there, and on another site its levels may differ. Of the four sites that O has, only three were calculated.", "Aligned by the mean electrostatic potential, HSE06's valence-band top lies 0.87 eV below r²SCAN's, and its conduction-band bottom 0.35 eV above r²SCAN's, whose gap is 5.75 eV with the supercell's settings. Unless it is said below, a deep level stays put while those edges move, so its depth changes by that edge's shift.", "The level (+2/0) takes more than one electron at once (negative U), and there the charge +1 lies 0.96 eV higher.", "At a charge of +2, one Si atom nearby moves 1.4 Å away from the site, and then has 4 O at 1.59 to 1.80 Å, while one other Si atom moves 1.1 Å away from the site. At a charge of 0, its 2 nearest Si (at first 1.62 Å away) move about 0.3 Å inwards.", "These energies put the crystal 22 meV per atom above its competing phases of other formulas, which is within the functional's error, so it is taken as level with them, which narrows the chemical potentials' range or fixes them.", "No run was made at a negative charge, since the search stops where PBEsol shows no level of the defect's own for more electrons, so such a state isn't ruled out.", "A separate search, for the crystal's neutral vacancies, which our DFT code relaxed from a learned potential's guesses, found this defect lower, with a formation energy at the valence-band top of 1.54 eV at a charge of 0, though perhaps on another site. So a stable charge or a level may be missing or wrong here.", "O₂ is taken as no richer than at 1000 K and 1 bar, and all else is at 0 K. With the Fermi level less than 1.44 eV above the valence-band top its energy is below zero, so it would form until it had pushed the Fermi level back.", "Only the nearest neighbours are listed, so longer bonds may be left out. HSE06 often makes so wide a gap too narrow, by a few tenths of an eV or, in the widest, by over 2 eV, so levels may lie further from one edge or both than is given, and one just inside the true gap may be missed. The edges' error also passes into the formation energies of charged states, and of those with a shallow or localised carrier."]}, "run_times": {"this_property": ["Our DFT code, r²SCAN single point (36 atoms, 36 k-points): 25 s on 4 vCPUs (AMD EPYC).", "Our DFT code, HSE06 single point with band energies (36 atoms, 16 k-points, bands at 1 k-point): 73 s on 16 vCPUs (AMD EPYC).", "Our DFT code, r²SCAN single point with band energies (36 atoms, 45 k-points, bands at 4 k-points): 38 s on 4 vCPUs (AMD EPYC).", "Our DFT code, r²SCAN DFPT Γ-point phonons, permittivity and Born charges with their ground state (36 atoms, 36 k-points, 36-point k-mesh for the density and further k-points of its own for the field's response): 1.9 min on 16 vCPUs (AMD EPYC).", "pydefect, finite-size charge corrections, 8 runs: 2 s each on 4 vCPUs, summing to 16 s.", "Its runs, timed or not, include those on the perfect crystal, and any on an element, but not those behind its hull of competing phases."]}}